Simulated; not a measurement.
{"reaction": "[Ga(H₂O)₆]³⁺ + C₂H₃O₂⁻ ⇌ [Ga(C₂H₃O₂)(H₂O)₅]²⁺ + H₂O", "what": "Binding of C₂H₃O₂⁻, to give Ga(III) with 1 × acetate, at a net charge of +2", "ligand": {"name": "acetate", "as_a_neutral_molecule": "C₂H₄O₂", "SMILES_without_its_movable_protons,_and_with_its_donors_numbered": "[O-:1]C(C)=[O:2]"}, "about": "An equilibrium in water at 25 °C and infinite dilution, of the sort that decides what wet etches, cleans and polishes dissolve and keep in solution. A complex here has one central atom, and is given in its lowest form found, with whatever number of bound waters that has. Ions and ligands are crossed to fill series, so many of these species would really precipitate, polymerise or react further, or form too slowly to be seen, and none of that is considered.", "series": ["Binding of C₂H₃O₂⁻, to give M(III) with 1 × acetate, at a net charge of +2", "Binding of L, with a charge of −1, to give Ga(III) with 1 × L, at a net charge of +2", "Binding of C₂H₃O₂⁻, to give Ga(III) with n × acetate, at a net charge of +3 − n"], "method": {"solvent": "There are two models of the water, both inside a continuum. The fuller one gives each solute 12 explicit outer waters, beyond any that are bound to its centre. The other has no outer waters. The continuum has no hydrogen bonds, and hydrates small or highly charged ions too weakly, so without outer waters a reaction that neutralises charge is often too favourable by many powers of ten.", "structures": "The learned potential OrbMol-v2, with a cheap continuum and corrections from DFT, searched the number of bound waters, the donors, the protons' places, the shape and the conformation. The lowest forms were then relaxed in B3LYP-D4 by PySCF, in C-PCM water with SMD's radii, with def2-SVP on H to F, def2-TZVP on heavier atoms (less the main groups' f functions), and diffuse functions on N, chalcogens and halogens. They were ranked by their free energy in ωB97M-V, the main method, less 8 kJ/mol for each bound water, which is our estimate of its gain from outer waters. The lowest was given outer waters, as were any close second and any likely form with one or two more bound waters, which may last only among outer ones. The lowest of those was then taken, by that method and the potential's vibrations, or by DFT's own where those were in doubt. It's used in every method. The model with no outer waters uses the form from which that cluster was begun, which needn't be its own lowest. Except under its clusters, a species is described below as it is with no outer waters.", "outer_waters": "The learned potential searched about 250 arrangements of the outer waters on that form, and B3LYP-D4 relaxed the whole of the likeliest cluster in which the solute keeps its protons and ligands. Its vibrations are from one-sided differences of DFT's forces, less the potential's estimate of their anharmonic error. A solute X has the chemical potential of X(H₂O)₁₂, less that of (H₂O)₁₂ at a twelfth of the liquid's concentration. One minimum so stands for the liquid's many arrangements. Bound waters may come off as it relaxes, which leaves more than 12 outer ones, and those further ones are subtracted at water's own chemical potential. The solute's conformation isn't searched again among the waters, so it may keep an inner hydrogen bond that they would really open. A free ligand, or an ion with only water's ligands, usually has the mean of two or three independent searches. Any CCSD(T) value with outer waters is ωB97M-V's, plus what CCSD(T) changes in the reaction without them, in which each proton is for this counted as H₃O⁺ less H₂O. There is none if a species has another form among the waters.", "free_energies": "All methods share the terms for nuclear motion: a rigid rotor with B3LYP-D4's unscaled harmonic vibrations, from differences of its forces, with Grimme's free-rotor entropy for modes under about 100 cm⁻¹. Small imaginary wavenumbers, which waters' nearly free turns often give, count as real. The terms include the spin's multiplicity and the symmetry number, which for a complex and its clusters is that of its donors on the nearest ideal polyhedron, halved if it's chiral and its ligand isn't. A linear complex has the whole molecule's, if that is larger. Other forms, conformers and orbital degeneracy aren't counted. Solutes are at 1 mol/L, and water is the pure liquid.", "energies": "Final energies are single points by PySCF, in the def2-TZVPD basis with density fitting, in SMD's continuum of water at 25 °C, with SMD18's radii for Br and I and at least 2 Å for each metal. Elements past Kr have def2's scalar-relativistic core potentials, and there is no other relativity, no spin–orbit coupling and no counterpoise correction. The second continuum is C-PCM, with 1.2 times the van der Waals radii (1.32 Å for H, and at least 2.4 Å for metals) and no surface tensions. The values in a vacuum are on the same structures. There most ions with two or more negative charges don't bind their last electrons, which only the basis holds in. CCSD(T) is a composite estimate of its basis limit in a vacuum, with ωB97M-V's solvation energy added: Hartree–Fock in quadruple zeta, MP2's correlation extrapolated from triple and quadruple zeta (both by PySCF), and Psi4's DLPNO-CCSD(T) less its local MP2 in triple zeta, with its normal cut-offs, but for a tight one on pairs and looser ones on triples. The bases are jun-cc-pV(n+d)Z for H, B to F and Al to Cl, cc-pwCVnZ for the d block, and aug-cc-pwCVnZ less its highest diffuse shell for the heavier p block, with core potentials from Cu on. The d block's outer cores and the heavier p block's d shells are correlated, and other cores are frozen. On 14 small reactions of ours, the local approximation was 0.014 eV (0.6% of their mean size) from canonical CCSD(T) on average, and at most 0.04 eV (3%), and bound every complex a little too weakly.", "water": "With outer waters, a water molecule's chemical potential is the step from (H₂O)₁₂ to (H₂O)₁₃, by the means of about 16 searches of each. Without them, it's that of one molecule in the continuum, at 55.34 mol/L.", "properties": "Charges, spins and Wiberg's bond orders are of ωB97M-V's orbitals in SMD, in intrinsic atomic orbitals that are built on the free atoms' Hartree–Fock orbitals. The frontier levels are that calculation's too, where the lowest empty one is often a diffuse state, and the dipole is about the centre of mass.", "tests": "Of 464 species that were searched again with twice the starts, 13 came out over 14 kJ/mol lower with outer waters, which is 2.5 powers of ten in a constant, and 13 as much higher. The largest fall was 25 kJ/mol. Of 925 searches of outer waters on ions that had several, 1 ended over 25 kJ/mol above their middle one, or the lower of two. Such a stray is left out, but wouldn't be noticed in a complex with a ligand, which nearly always has only one. In 189 reactions with no outer waters, ωB97M-V/def2-QZVPPD was 2.9 kJ/mol from the main method on average (4.2% of their free energies' mean size). In 189 reactions with no outer waters, ωB97M-V by Psi4 was 0.9 kJ/mol from the main method on average (1.3% of their free energies' mean size).", "runs": "The runs below include those on rival forms, whose warnings needn't apply to the forms that are used."}, "doubts": ["Some of these results are doubtful; see the notes after them."], "results": [{"model": "with 12 outer waters", "equation": "[Ga(H₂O)₆]³⁺ + C₂H₃O₂⁻ ⇌ [Ga(C₂H₃O₂)(H₂O)₅]²⁺ + H₂O", "known_error": "Against 553 binding constants that were measured, or follow from measured constants, ωB97M-V's values with 12 outer waters were 2.5 powers of ten off on average (50% of their mean size), with a mean error of +1.8. The other methods' average misses were: PBE0-D3(BJ) 3.3, r²SCAN-D4 2.9, CCSD(T) 2.5 (on 131). Between like-charged cases that differ only in the ion or the ligand, the 2741 changes were off by 67% of their measured mean size, and 92% of the 1754 of a power of ten or more had the right sign. Within one oxidation state, the 2708 changes were off by 67% of their measured mean size, and 92% of the 1736 of a power of ten or more had the right sign. The check of ωB97M-V, whose marks were 2 powers of ten, 50% and 85%, was missed. For the 270 with a ligand that we class, like this one, as binding by one donor, the mean error was +0.3, with a standard deviation of 1.9. For the 51 with this case's charges, the mean error was +0.3, with a standard deviation of 2.1. For the 7 with this ion, the mean error was +3.3, with a standard deviation of 3.2. For the 17 with this ligand, the mean error was +0.6, with a standard deviation of 1.3.", "scatter": "Independent searches of one solute's outer waters scatter by about 6 kJ/mol, which here is a standard deviation of about 1.3 in the value.", "log₁₀ K of binding": {"ωB97M-V": 4.5, "PBE0-D3(BJ)": 5.3, "r²SCAN-D4": 4.8, "CCSD(T)": 5.3}, "agreement": "The 4 methods agree in sign, and span 0.8, or 18% of ωB97M-V's value. They share the structures and the model of the water, whose errors aren't in that spread."}, {"model": "with no outer waters", "equation": "[Ga(H₂O)₆]³⁺ + C₂H₃O₂⁻ ⇌ [Ga(C₂H₃O₂)(H₂O)₅]²⁺ + H₂O", "known_error": "Against 553 binding constants that were measured, or follow from measured constants, ωB97M-V's values with no outer waters were 9.3 powers of ten off on average (185% of their mean size), with a mean error of +9.3. The other methods' average misses were: PBE0-D3(BJ) 10.0, r²SCAN-D4 10.1, LC-ωPBE-D3(BJ) 10.4, CCSD(T) 9.1 (on 188). Between like-charged cases that differ only in the ion or the ligand, the 2741 changes were off by 121% of their measured mean size, and 93% of the 1754 of a power of ten or more had the right sign. Within one oxidation state, the 2708 changes were off by 120% of their measured mean size, and 93% of the 1736 of a power of ten or more had the right sign. The check of ωB97M-V, whose marks were 2 powers of ten, 50% and 85%, was missed. For the 270 with a ligand that we class, like this one, as binding by one donor, the mean error was +6.9, with a standard deviation of 5.1. For the 51 with this case's charges, the mean error was +10.5, with a standard deviation of 5.4. For the 7 with this ion, the mean error was +16.2, with a standard deviation of 8.6. For the 17 with this ligand, the mean error was +5.8, with a standard deviation of 2.4.", "log₁₀ K of binding": {"ωB97M-V": 14.3, "PBE0-D3(BJ)": 14.9, "r²SCAN-D4": 15.3, "LC-ωPBE-D3(BJ)": 14.4, "CCSD(T)": 15.1}, "agreement": "The 5 methods agree in sign, and span 1.0, or 7% of ωB97M-V's value. They share the structures and the model of the water, whose errors aren't in that spread.", "in_another_continuum": {"ωB97M-V in C-PCM": 23.8}}], "free_energy's_parts_kJ_per_mol": {"ωB97M-V energy in a vacuum": -1421.2, "ωB97M-V SMD solvation": 1323.0, "B3LYP-D4 nuclear motion, with spin and symmetry": 16.4, "total with no outer waters": -81.8, "ωB97M-V change to the model with outer waters": 55.8, "total with 12 outer waters": -26.0}, "species": [{"species": "[Ga(H₂O)₆]³⁺", "spin": "singlet", "coordination_number": 6, "shape": "octahedral", "bonds_to_the_centre": [{"donor": "H₂O", "B3LYP-D4_lengths_Å": [1.991, 1.992, 1.993, 1.997, 1.997, 1.997], "ωB97M-V_bond_orders": [0.4, 0.4, 0.4, 0.41, 0.41, 0.41]}], "ωB97M-V_charges_e": {"Ga": 1.45, "H₂O, on average": 0.26}, "most_positive_proton": {"on": "O", "ωB97M-V_charge_e": 0.459, "B3LYP-D4_bond_length_Å": 0.974}, "ωB97M-V_levels_eV": {"highest filled": -13.334, "lowest empty": 0.024}, "ωB97M-V_dipole_D": 5.44, "ωB97M-V_SMD_solvation_energy_kJ_per_mol": -2002.0, "CCSD_T1_diagnostic": 0.0099, "B3LYP-D4_zero_point_energy_kJ_per_mol": 399.4, "symmetry_number": 24, "searched": {"relaxations by the learned potential": 264, "constitutions ranked by DFT": 7, "forms that DFT began to relax": 4}, "its_clusters_with_outer_waters": [{"hydrogen_bonds_given_to_the_outer_waters": 12, "hydrogen_bonds_taken_from_them": 1, "ωB97M-V_charge_on_them_e": 1.03, "B3LYP-D4_bonds_to_the_centre_Å": {"H₂O": [1.981, 1.985, 1.989, 1.994, 2.031, 2.034]}, "ωB97M-V_chemical_potential_less_that_with_no_outer_waters_kJ_per_mol": -91.6}, {"hydrogen_bonds_given_to_the_outer_waters": 12, "hydrogen_bonds_taken_from_them": 2, "ωB97M-V_charge_on_them_e": 1.04, "B3LYP-D4_bonds_to_the_centre_Å": {"H₂O": [1.981, 1.982, 1.991, 1.997, 2.013, 2.026]}, "ωB97M-V_chemical_potential_less_that_with_no_outer_waters_kJ_per_mol": -92.7}, {"hydrogen_bonds_given_to_the_outer_waters": 12, "hydrogen_bonds_taken_from_them": 1, "ωB97M-V_charge_on_them_e": 1.04, "B3LYP-D4_bonds_to_the_centre_Å": {"H₂O": [1.988, 1.988, 1.991, 1.993, 2.008, 2.031]}, "ωB97M-V_chemical_potential_less_that_with_no_outer_waters_kJ_per_mol": -103.5}]}, {"species": "C₂H₃O₂⁻", "spin": "singlet", "ωB97M-V_most_negative_donor's_charge_e": -0.8, "ωB97M-V_levels_eV": {"highest filled": -9.431, "lowest empty": 1.207}, "ωB97M-V_dipole_D": 5.56, "ωB97M-V_SMD_solvation_energy_kJ_per_mol": -301.2, "CCSD_T1_diagnostic": 0.0168, "B3LYP-D4_zero_point_energy_kJ_per_mol": 126.5, "symmetry_number": 1, "searched": {"relaxations by the learned potential": 132, "constitutions ranked by DFT": 1, "forms that DFT began to relax": 1}, "its_clusters_with_outer_waters": [{"hydrogen_bonds_given_to_the_outer_waters": 0, "hydrogen_bonds_taken_from_them": 5, "ωB97M-V_charge_on_them_e": -0.38, "ωB97M-V_chemical_potential_less_that_with_no_outer_waters_kJ_per_mol": -10.3}, {"hydrogen_bonds_given_to_the_outer_waters": 0, "hydrogen_bonds_taken_from_them": 6, "ωB97M-V_charge_on_them_e": -0.39, "ωB97M-V_chemical_potential_less_that_with_no_outer_waters_kJ_per_mol": -15.6}, {"hydrogen_bonds_given_to_the_outer_waters": 0, "hydrogen_bonds_taken_from_them": 5, "ωB97M-V_charge_on_them_e": -0.39, "ωB97M-V_chemical_potential_less_that_with_no_outer_waters_kJ_per_mol": -14.6}]}, {"species": "[Ga(C₂H₃O₂)(H₂O)₅]²⁺", "spin": "singlet", "coordination_number": 6, "shape": "octahedral", "opposite_each_other": ["H₂O and H₂O", "H₂O and H₂O", "H₂O and carboxyl O of C₂H₃O₂"], "bonds_to_the_centre": [{"donor": "carboxyl O of C₂H₃O₂", "B3LYP-D4_lengths_Å": [1.931], "ωB97M-V_bond_orders": [0.5]}, {"donor": "H₂O", "B3LYP-D4_lengths_Å": [1.979, 2.011, 2.019, 2.024, 2.033], "ωB97M-V_bond_orders": [0.42, 0.39, 0.38, 0.38, 0.38]}], "ωB97M-V_charges_e": {"Ga": 1.39, "C₂H₃O₂": -0.51, "H₂O, on average": 0.22}, "most_positive_proton": {"on": "O", "ωB97M-V_charge_e": 0.455, "B3LYP-D4_bond_length_Å": 0.973}, "ωB97M-V_levels_eV": {"highest filled": -10.883, "lowest empty": 0.236}, "ωB97M-V_dipole_D": 11.11, "ωB97M-V_SMD_solvation_energy_kJ_per_mol": -949.3, "CCSD_T1_diagnostic": 0.0124, "B3LYP-D4_zero_point_energy_kJ_per_mol": 466.1, "symmetry_number": 4, "searched": {"relaxations by the learned potential": 528, "constitutions ranked by DFT": 33, "forms that DFT began to relax": 9}, "other_forms": [{"form": "[Ga(C₂H₃O₂)(H₂O)₄]²⁺", "spin": "singlet", "shape": "octahedral", "donors": {"carboxyl O of C₂H₃O₂": 2, "H₂O": 4}, "free_energy_above_it_with_no_outer_waters_kJ_per_mol": {"ωB97M-V": 12.6, "PBE0-D3(BJ)": 16.5, "r²SCAN-D4": 18.6, "LC-ωPBE-D3(BJ)": 12.4}}], "B3LYP-D4_harmonic_wavenumbers_cm⁻¹": "37 49 52 83 115 124 129 132 149 162 172 196 200 205 212 214 244 305 335 370 400 422 430 468 485 491 510 527 557 616 681 718 743 746 748 777 949 1027 1048 1100 1336 1404 1417 1424 1542 1584 1587 1591 1594 1626 2743 3048 3130 3173 3712 3716 3720 3723 3760 3782 3788 3793 3794", "B3LYP-D4_atoms_Å": "Ga 0.000 0.000 0.000; O -1.359 0.297 1.339; C -2.336 1.150 1.334; C -3.172 1.175 2.583; O -2.581 1.908 0.373; H -2.534 1.465 3.433; H -3.551 0.163 2.789; H -4.006 1.880 2.486; O -0.832 1.214 -1.324; O 1.510 -0.442 -1.264; O 1.212 1.477 0.694; O 0.846 -1.310 1.269; O -0.967 -1.570 -0.835; H -0.260 1.905 -1.701; H -1.585 1.661 -0.793; H 2.084 0.300 -1.526; H 1.261 -0.907 -2.083; H 0.808 2.364 0.725; H 1.590 1.318 1.577; H 1.803 -1.467 1.180; H 0.664 -1.180 2.217; H -1.782 -1.354 -1.322; H -1.193 -2.291 -0.221", "its_clusters_with_outer_waters": [{"hydrogen_bonds_given_to_the_outer_waters": 9, "hydrogen_bonds_taken_from_them": 2, "ωB97M-V_charge_on_them_e": 0.75, "B3LYP-D4_bonds_to_the_centre_Å": {"carboxyl O of C₂H₃O₂": [1.998], "H₂O": [1.975, 1.994, 1.996, 2.009, 2.031]}, "ωB97M-V_chemical_potential_less_that_with_no_outer_waters_kJ_per_mol": -62.6}], "the_first_cluster's_B3LYP-D4_atoms_Å": "Ga 0.000 0.000 0.000; O -1.223 -0.015 1.580; C -1.889 0.968 2.100; C -2.547 0.676 3.424; O -1.983 2.093 1.570; H -1.760 0.548 4.185; H -3.105 -0.269 3.367; H -3.212 1.495 3.724; O -0.794 1.695 -0.686; O 1.226 0.017 -1.576; O 1.396 0.904 1.065; O 0.779 -1.777 0.600; O -1.403 -0.986 -1.047; H -0.159 2.370 -1.058; H -1.274 2.085 0.105; H 2.203 0.132 -1.410; H 1.114 -0.707 -2.252; H 1.599 1.874 0.962; H 1.453 0.668 2.042; H 1.783 -1.804 0.558; H 0.536 -2.016 1.536; H -1.517 -0.627 -1.977; H -1.192 -1.945 -1.168; O 2.176 3.407 0.703; H 1.842 4.096 1.297; H 1.764 3.577 -0.182; O -0.311 -3.450 -1.354; H 0.204 -3.211 -0.556; H -0.670 -4.337 -1.204; O 4.581 1.918 0.813; H 3.802 2.510 0.872; H 4.481 1.269 1.544; O 0.738 -1.907 -3.371; H 0.427 -2.643 -2.795; H 1.439 -2.271 -3.933; O 1.700 0.191 3.576; H 1.206 -0.653 3.617; H 2.645 -0.052 3.436; O 3.844 0.248 -1.153; H 4.443 0.289 -1.914; H 4.165 0.924 -0.491; O 4.254 -0.225 2.644; H 5.025 -0.557 3.127; H 4.055 -0.902 1.954; O 0.906 3.495 -1.688; H 0.485 4.343 -1.985; H 1.430 3.173 -2.437; O -0.069 -1.966 3.118; H -0.756 -1.347 2.785; H -0.537 -2.706 3.535; O 3.423 -1.813 0.537; H 3.837 -2.660 0.312; H 3.681 -1.177 -0.178; O -1.508 -0.274 -3.604; H -1.261 0.652 -3.755; H -0.691 -0.789 -3.781; O -0.316 5.818 -2.356; H 0.294 6.564 -2.468; H -0.820 5.787 -3.184"}], "notes_on_the_results": {"doubts": ["[Ga(C₂H₃O₂)(H₂O)₅]²⁺: In a cluster with outer waters: It has an imaginary wavenumber of 114i cm⁻¹, which was counted as real, so it may not be a minimum."]}, "run_times": ["a search by a learned potential (OrbMol-v2, with a cheap continuum), with single points by B3LYP-D4 in C-PCM water in PySCF, 4 runs (3 to 23 atoms): 18 to 318 s each on 8 vCPUs (AMD EPYC, Intel Xeon).", "relaxation of the likeliest forms by B3LYP-D4 in C-PCM water, in PySCF, 2 runs (19 to 23 atoms): 287 to 655 s each on 8 vCPUs (AMD EPYC).", "a search by a learned potential (OrbMol-v2, with a cheap continuum), with single points and forces by B3LYP-D4 in C-PCM water in PySCF, 3 runs (22 to 23 atoms): 124 to 631 s each on 8 vCPUs (AMD EPYC, Intel Xeon).", "relaxation of the likeliest forms by B3LYP-D4 in C-PCM water, in PySCF, 2 runs (3 to 7 atoms): 17 to 29 s each on 4 vCPUs (AMD EPYC).", "vibrations by B3LYP-D4 in C-PCM water, in PySCF, 2 runs (3 to 7 atoms): 5 to 31 s each on 4 vCPUs (AMD EPYC).", "def2-TZVPD single points in PySCF, in four functionals in SMD water, and in ωB97M-V also in C-PCM and a vacuum, 9 runs (3 to 23 atoms): 11 to 502 s each on 4 vCPUs (AMD EPYC, Intel Xeon).", "vibrations by B3LYP-D4 in C-PCM water, in PySCF, 3 runs (19 to 23 atoms): 282 to 508 s each on 16 vCPUs (AMD EPYC, Intel Xeon).", "a search of outer waters by a learned potential (OrbMol-v2, with a cheap continuum), 7 runs (43 to 59 atoms): 577 to 1,252 s each on 32 vCPUs (AMD EPYC, Intel Xeon).", "relaxation with outer waters by B3LYP-D4 in C-PCM water, in PySCF, 7 runs (43 to 59 atoms): 378 to 1,105 s each on 16 vCPUs (AMD EPYC, Intel Xeon).", "vibrations with outer waters by B3LYP-D4 in C-PCM water, in PySCF, 12 runs (43 to 59 atoms): 1,061 to 2,632 s each on 32 vCPUs (AMD EPYC, Intel Xeon).", "def2-TZVPD single points in PySCF, in three functionals in SMD water, 3 runs (55 atoms): 912 to 1,044 s each on 16 vCPUs (AMD EPYC).", "def2-TZVPD single points in PySCF, in three functionals in SMD water, 3 runs (43 atoms): 897 to 1,159 s each on 8 vCPUs (AMD EPYC).", "def2-TZVPD single points in PySCF, in three functionals in SMD water (59 atoms): 1,220 s on 32 vCPUs (Intel Xeon)."]}